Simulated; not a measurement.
{"formula": "C10H17N3O5S", "space_group": "P2_1", "property": "orbital make-up of the electronic states", "method": {"name": "r²SCAN+rVV10, with Löwdin's projections of the states", "program": "our DFT code", "known_error": "In our tests on 61 crystals, our DFT code and VASP agreed within 0.05 eV on a centre and 1 point on a share nine times in ten, but another choice of orbitals often changes a share by 10 to 60% of itself, and typically moves a centre by 0.1 eV, or by 0.3 for an early metal's d and 0.7 for a metal's p."}, "notes": ["Our DFT code projects the states on free atoms' orbitals, made orthogonal by Löwdin's method, and our own script averages over energy, so counts and shares are approximate.", "A shell's centre is the mean energy of the middle 80% of its filled states, over all its element's atoms, and its marks are the means around their 10% and 90% points. Its count includes its share of the bonds, so a formally empty shell has one too.", "Energies are from the valence-band top, and states are counted down to −12 eV. A shell may have gaps between its marks, so its centre is a mean and needn't be a level. Weight in a distant band can pull a mark far out, and the centre too.", "The shares of the highest filled and the lowest empty state are means over any states that are degenerate with them. Those within 0.3 eV can differ, since a flatter band nearby can outweigh that state.", "The rest of the states lies in shells that aren't named, such as most elements' outer s, or in no orbital, as between the atoms.", "The remaining notes are on the crystal's structure and ground state.", "In a crystal of molecules, the gap in r²SCAN+rVV10 was typically 35 to 45% narrower than by G₀W₀ in our tests."], "caution": "Some of these results are doubtful; see the notes after them.", "values": {"filled_shells": {"C 2p": {"electrons_per_atom": 2.6, "centre_eV": -5.66, "lower_mark_eV": -9.8, "upper_mark_eV": -1.5}, "H 1s": {"electrons_per_atom": 0.5, "centre_eV": -6.91, "lower_mark_eV": -10.8, "upper_mark_eV": -3.6}, "O 2p": {"electrons_per_atom": 4.7, "centre_eV": -5.33, "lower_mark_eV": -9.2, "upper_mark_eV": -2.3}, "N 2p": {"electrons_per_atom": 3.5, "centre_eV": -5.98, "lower_mark_eV": -10.7, "upper_mark_eV": -1.1}, "S 3p": {"electrons_per_atom": 4.4, "centre_eV": -1.72, "lower_mark_eV": -5.2, "upper_mark_eV": -0.6}}, "shares_within_0.3_eV_of_the_valence_band_top_percent": {"C 2p": 41, "N 2p": 33, "S 3p": 14, "O 2p": 11, "H 1s": 1, "the rest": 1}, "shares_within_0.3_eV_of_the_conduction_band_bottom_percent": {"C 2p": 62, "N 2p": 22, "O 2p": 7, "S 3p": 4, "H 1s": 1, "the rest": 4}, "shares_of_the_highest_filled_state_percent": {"C 2p": 43, "N 2p": 33, "S 3p": 12, "O 2p": 11, "H 1s": 1, "the rest": 1}, "shares_of_the_lowest_empty_state_percent": {"C 2p": 62, "N 2p": 23, "O 2p": 5, "S 3p": 4, "H 1s": 2, "the rest": 5}}, "structure": {"cell": {"a": 4.599, "b": 10.158, "c": 13.464, "beta": 98.41}, "sites": [["C", "2a", 0.0191, 0, 0.4611], ["C", "2a", 0.0745, 0.4666, 0.6386], ["C", "2a", 0.0566, 0.0271, 0.2865], ["C", "2a", 0.0715, 0.8988, 0.8424], ["C", "2a", 0.1706, 0.68, 0.2967], ["C", "2a", 0.236, 0.0948, 0.4875], ["C", "2a", 0.2759, 0.5505, 0.2589], ["C", "2a", 0.2795, 0.1232, 0.3103], ["C", "2a", 0.3602, 0.1566, 0.4124], ["C", "2a", 0.4108, 0.1807, 0.231], ["H", "2a", -0.0147, 0.7179, 0.2445], ["H", "2a", 0.0293, 0.92, 0.6926], ["H", "2a", 0.1045, 0.669, 0.3707], ["H", "2a", 0.2014, 0.4407, 0.8232], ["H", "2a", 0.2451, 0.3937, 0.6583], ["H", "2a", 0.2648, 0.3873, 0.4867], ["H", "2a", 0.3038, 0.1219, 0.5651], ["H", "2a", 0.3456, 0.7531, 0.302], ["H", "2a", 0.3136, 0.1013, 0.9762], ["H", "2a", 0.3289, 0.1481, 0.155], ["H", "2a", 0.3581, 0.563, 0.1877], ["H", "2a", 0.3684, 0.763, 0.9072], ["H", "2a", 0.3574, 0.7807, 0.6202], ["H", "2a", 0.354, 0.5926, 0.0294], ["H", "2a", 0.3326, 0.8997, 0.1396], ["H", "2a", 0.4547, 0.5096, 0.3125], ["H", "2a", 0.4794, 0.2872, 0.8974], ["O", "2a", -0.0193, 0.9978, 0.1891], ["O", "2a", 0.0957, 0.4421, 0.4626], ["O", "2a", 0.4424, 0.7537, 0.5601], ["O", "2a", 0.4798, 0.355, 0.8452], ["O", "2a", 0.4911, 0.1557, 0.9808], ["N", "2a", 0.0422, 0.4534, 0.2443], ["N", "2a", 0.2807, 0.8065, 0.8407], ["N", "2a", 0.3791, 0.7672, 0.7544], ["S", "2a", 0.025, 0.4354, 0.0428]], "relaxed_in": "r²SCAN+rVV10", "starting_structure": "a measured one from the Crystallography Open Database"}, "ground_state": {"method": "r²SCAN+rVV10", "program": "our DFT code", "energy_above_hull_meV_per_atom": 177, "magnetic_order": "none"}, "notes_on_the_results": {"notes": ["What a shell has below the lowest energy that is counted, as in the 2s bands of N, O and F, is left out, so its count can be short. That limit may run through a band here, so the marks and centres of H 1s and N 2p may depend on it."]}, "run_times": {"this_property": ["Our DFT code, r²SCAN+rVV10 single point with density of states (72 atoms, 54 k-points, 360-point k-mesh for the density of states): 8.0 min on 16 vCPUs (Intel Xeon)."]}}